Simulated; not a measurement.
{"formula": "ZnGa2S4", "space_group": "P-42m", "property": "point defect", "of": {"defect": "Ga on Zn's site"}, "method": {"name": "HSE06 supercell at one k-point, with the atoms held where r²SCAN left them after a search in PBEsol, and corrected for its size", "program": "VASP 6.6.1, with our DFT code for the band gap and the permittivities, and pydefect 0.10.1 for the correction"}, "notes": ["Charges from +1 to −1 were calculated, in a supercell of 56 atoms whose images lie 10.8 Å apart. There, at one mean-value k-point, away from Γ, VASP relaxed eleven defect structures with PBEsol, and then, with r²SCAN, the best at each charge that the defect held. A relaxation stops, often at its first step in the second functional, once it is predicted to gain under 4 meV more in the first or 8 meV in the second, and that gain is counted. One that runs out of steps may have up to 50 meV left. The size correction (after Kumagai and Oba) uses a static permittivity of 8.5 to 9.1 by axis.", "Only the nearest neighbours are listed, so longer bonds may be left out.", "The remaining notes are on the crystal's structure and ground state.", "A real form can lie above another if it is made at high pressure or temperature. DFT can also misrank two forms, as r²SCAN puts rutile above anatase, and hcp Co above bcc.", "The gap in r²SCAN is typically 20 to 30% too narrow, by our tests."], "caution": "Some of these results are doubtful; see the notes after them.", "values": {"host_band_gap_eV": 3.17, "stable_charges": [1, 0], "further_charges_may_be_stable": true, "transition_levels": [{"charges": "+1/0", "above_valence_band_eV": 3.13, "below_conduction_band_eV": 0.04, "kind": "shallow donor"}]}, "structure": {"cell": {"a": 5.191, "c": 5.387}, "sites": [["Zn", "1a", 0, 0, 0], ["Ga", "2f", 0.5, 0, 0.5], ["S", "4n", 0.2621, 0.2621, 0.2453]], "relaxed_in": "r²SCAN", "starting_structure": "a calculated one from the Materials Project"}, "ground_state": {"method": "r²SCAN", "program": "our DFT code", "energy_above_hull_meV_per_atom": 9, "magnetic_order": "none"}, "notes_on_the_results": {"notes": ["VASP then ran HSE06 on three of the defect's structures and on the perfect cell, with the atoms held. Those are the states that were stable in r²SCAN or might become so, and the hybrid hasn't tested any other charge. The valence-band top is the perfect cell's highest level, moved by r²SCAN's step from its k-point to the true top, and the gap of 3.2 eV is HSE06's by our DFT code.", "As the Fermi level rises through the gap, the defect's charge goes from +1 to 0. (+1/0) is shallow: no deeper state of its electron was found, and a hydrogen-like model with a calculated band mass of 0.24 free-electron masses binds it by roughly 0.042 eV. No negative state was found to be stable in the gap (but no starting structure put a second electron into the first one's distortion).", "Counting from the valence-band top, the study from r²SCAN's energies, in the same gap, has (+1/0) at 3.00 eV. That study's energy at a charge of 0 isn't plain r²SCAN's, whose self-interaction tends to spread a carrier. The trapped electron's energy is taken from its orbital, as calculated in the same structure without that carrier. Not all of that study's levels are settled.", "At a charge of +1, it has 4 S at 2.29 Å, where Zn had 4 S at 2.33 Å.", "A shallow level's depth isn't the hybrid's own, since the model takes its mass and permittivity from the study in r²SCAN. HSE06 often makes so wide a gap too narrow, by a few tenths of an eV or, in the widest, by over 2 eV, so levels may lie further from one edge or both than is given, and one just inside the true gap may be missed.", "The remaining notes are on the crystal's structure and ground state.", "The crystal lies 9 meV per atom above another structure of this formula, one from the Materials Project in space group I-4."], "on_the_method": {"known_error": "This sort of defect wasn't checked systematically, but donors' levels deeper than 0.1 eV were 0.3 eV from measured ones on average, and anion vacancies' 0.5 eV."}}, "run_times": {"this_property": ["Our DFT code, r²SCAN single point (7 atoms, 54 k-points): 8 s on 4 vCPUs (Intel Xeon).", "Our DFT code, HSE06 single point with band energies, 2 runs (7 atoms, 54 k-points): 19 s (bands at 1 k-point) and 43 s (bands at 4 k-points) on 16 vCPUs (Intel Xeon).", "Our DFT code, r²SCAN single point with band energies (7 atoms, 128 k-points, bands at 4 k-points): 9 s on 4 vCPUs (Intel Xeon).", "Our DFT code, r²SCAN DFPT Γ-point phonons, permittivity and Born charges with their ground state (7 atoms, 96 k-points, further k-points of its own for the field's response): 44 s on 4 vCPUs (AMD EPYC 9R45).", "pydefect, finite-size charge corrections, 18 runs: 2 to 4 s each on 4 vCPUs, summing to 48 s.", "Its runs, timed or not, include those on the perfect crystal, and the semilocal search for the defect's structures."]}}